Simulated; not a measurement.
{"formula": "VTe2", "space_group": "C2/m", "property": "surface energy and work function", "of": {"face": "(1 0 -1)", "termination": "Te, with V at 1.15 Å beneath it as cut"}, "method": {"name": "r²SCAN+rVV10 on a slab", "program": "dft", "known_error": "In our r²SCAN tests on four faces of Fe and Ni, work functions were 0.25 to 1.0 eV too low, and Fe's mean surface energy matched measurement; other magnets' are untested."}, "notes": ["The slab was started in the crystal's magnetic order, and no other was tried at the face.", "The surface stress is rough: in our test on one face of a metal, it went from 0.8 to 1.9 N/m with the mesh and the thickness.", "Layers, chains or molecules can stay where the learned potential left them, with forces under the limit, so the outer atoms' moves are unsure.", "The moments are sizes, for each element's outermost atoms, however deep those lie. Each is within a sphere whose radius is about 0.4 of its atom's shortest bond, so a change in that bond at the face changes the value by that alone.", "The cut isn't flat, but goes round some atoms.", "The cut breaks 3.7 V–Te (2.77 Å) bonds per nm², for the two new faces together.", "The slab is bare and stoichiometric. A learned potential (PET-OMat) chose its cut and starting positions, from which r²SCAN+rVV10 relaxed it. A reconstruction may have been missed, and no other thickness was tried.", "The values leave out spin–orbit coupling.", "The remaining notes are on the crystal's structure and ground state.", "A real form can lie above another if it is made at high pressure or temperature. DFT can also misrank two forms, as r²SCAN puts rutile above anatase, and hcp Co above bcc.", "r²SCAN+rVV10 can give a metal moments that are too large, or that the real one lacks, and can choose the wrong order.", "r²SCAN's large moments on V made several metals' volumes over 5% too large in our tests."], "caution": "The crystal's structure or ground state is in some doubt; see the notes after the results.", "values": {"surface_energy_J_per_m2": 0.43, "work_function_eV": 5.24, "tensile_surface_stress_averaged_over_directions_N_per_m": 0.6, "outer_atoms_move_out_from_slab_middle_A": {"Te": -0.07}, "moment_within_spheres_of_topmost_atoms_μB": {"V": 1.25}, "their_moment_within_spheres_in_the_crystal_μB": {"V": 1.61}}, "measured": ["Measured on VTe2 (P-3m1): work function 4.7 eV (film, 1 layer, (001) face, 300 K, synchrotron photoemission)."], "structure": {"cell": {"a": 14.315, "b": 3.788, "c": 9.068, "beta": 108.31}, "sites": [["V", "2a", 0, 0, 0], ["V", "4i", 0.3516, 0, 0.6945], ["Te", "4i", 0.0158, 0, 0.3064], ["Te", "4i", 0.2957, 0, 0.3734], ["Te", "4i", 0.3583, 0, 0.9842]], "relaxed_in": "r²SCAN+rVV10", "starting_structure": "a calculated one from the Materials Project", "slab": {"atoms": 27, "thickness_A": 12.9, "surface_cell": {"a": 3.79, "b": 14.34, "gamma": 90.0}}}, "ground_state": {"method": "r²SCAN+rVV10", "program": "dft", "energy_above_hull_meV_per_atom": 93, "magnetic_order": "ferromagnetic", "kind_of_order_is_decided_in_this_method": false}, "notes_on_the_results": {"notes": ["The remaining notes are on the crystal's structure and ground state.", "The crystal lies 93 meV per atom above another structure of this formula, one built by analogy with a form of MnTe₂, in space group Pa-3.", "The magnetic order is undecided, since the lowest states are too close to rank with confidence."]}, "run_times": {"this_property": ["The learned potential PET-OMat, first guess at the structure, which DFT may not use (9 atoms): 9 s on 4 vCPUs (Intel Xeon).", "The learned potential PET-OMat, screening and relaxations of candidate slabs, 3 runs (at most 96 atoms): from 61 s (1 face) to 2.9 min (15 faces) on 16 vCPUs, summing to 5.5 min.", "r²SCAN+rVV10 relaxation in a fixed cell, 3 runs (spin-polarised, cell with vacuum): from 60 s (18 atoms, 40 k-points, 5 steps) to 4.3 min (27 atoms, 30 k-points, 10 steps) on 16 vCPUs (AMD EPYC), summing to 7.2 min.", "r²SCAN+rVV10 single point, 6 runs (spin-polarised): from 61 s (18 atoms, 90 k-points, cell with vacuum) to 3.1 min (9 atoms, 960 k-points) on 16 vCPUs, summing to 11 min.", "Together these used 6.3 vCPU-hours.", "These runs were for 3 cuts of its faces together."]}}